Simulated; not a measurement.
{"formula": "C10H5ClO3", "space_group": "P-1", "property": "effective masses", "method": {"name": "r²SCAN+rVV10 without spin–orbit coupling or phonons, as the bare bands' conductivity masses, averaged over each edge's carriers at 300 K", "program": "The DFT code and BoltzTraP2 26.3.1"}, "notes": ["A carrier's mass is the harmonic mean over directions.", "The distance to the next band is the least at one k-point, among the states within 0.1 eV of the edge.", "A density-of-states mass gives the effective density of states at 300 K, and can lie under the conductivity mass where a band isn't parabolic.", "Values are capped at 50 mₑ. A heavier mass is only rough, and the interpolation's noise can make it far too light.", "Coordinates of k are in the reciprocal axes of the conventional cell.", "The remaining notes are on the crystal's structure and ground state.", "In a crystal of molecules, the gap in r²SCAN+rVV10 was typically 35 to 45% narrower than by G₀W₀ in our tests."], "caution": "Some of these results are doubtful; see the notes after them.", "structure": {"cell": {"a": 6.946, "b": 7.145, "c": 8.823, "alpha": 96.12, "beta": 106.09, "gamma": 103.16}, "sites": [["C", "2i", 0.0183, 0.1283, 0.3066], ["C", "2i", 0.0207, 0.6399, 0.3026], ["C", "2i", 0.0762, 0.2475, 0.4672], ["C", "2i", 0.075, 0.7478, 0.4572], ["C", "2i", 0.1821, 0.4711, 0.7721], ["C", "2i", 0.2028, 0.9699, 0.7618], ["C", "2i", 0.2818, 0.3561, 0.5465], ["C", "2i", 0.2838, 0.0956, 0.921], ["C", "2i", 0.3332, 0.4703, 0.6958], ["C", "2i", 0.336, 0.9498, 0.6775], ["H", "2i", 0.1703, 0.0934, 0.9871], ["H", "2i", 0.2237, 0.5583, 0.8901], ["H", "2i", 0.3966, 0.3468, 0.4863], ["H", "2i", 0.4902, 0.5601, 0.7571], ["H", "2i", 0.5023, 0.016, 0.7236], ["O", "2i", 0.1488, 0.1136, 0.2392], ["O", "2i", 0.2796, 0.8466, 0.5299], ["O", "2i", 0.4623, 0.1975, 0.9784], ["Cl", "2i", 0.2061, 0.6444, 0.2073]], "relaxed_in": "r²SCAN+rVV10", "starting_structure": "a measured one from the Crystallography Open Database"}, "values": {"electron_mass_mₑ": 5.6, "electron_masses_by_direction_mₑ": {"at 3° from [101]": 2.2, "at 8° from the normal to the ac plane": 16, "at 16° from [10−1]": 46}, "electron_density_of_states_mass_mₑ": 8.4, "effective_density_of_conduction_states_at_300_K_per_cm3": 6.1e+20, "conduction_bottom_at": "Γ", "distance_to_the_next_conduction_band_eV": 0.02, "hole_mass_mₑ": 19, "hole_masses_by_direction_mₑ": {"at 11° from [111]": 9.1, "at 21° from [11−1]": 24, "at 21° from [1−10]": "over 50"}, "hole_density_of_states_mass_mₑ": 14, "effective_density_of_valence_states_at_300_K_per_cm3": 1.3e+21, "valence_top_at": "zone-boundary point k = (0.5, 0, −0.5)", "distance_to_the_next_valence_band_eV": 0.21}, "ground_state": {"method": "r²SCAN+rVV10", "program": "dft", "energy_above_hull_meV_per_atom": 315, "magnetic_order": "none"}, "notes_on_the_results": {"notes": ["Holes, whose edge lies at the zone-boundary point k = (0.5, 0, −0.5): 9.06 mₑ at 11° from [111], 24.0 at 21° from [11−1] and 280 at 21° from [1−10], with a harmonic mean of 19.3. Their density-of-states mass, with all bands and valleys, is 13.7 mₑ. At the edge's own wavevector, the next band lies 0.26 eV lower. Among the states within 0.1 eV of the edge, that vertical distance falls to about 0.21 eV.", "HSE06 puts the valence top at zone-boundary point k = (0, 0, 0.5), so the holes' masses may differ from these."], "on_the_method": {"known_error": "We have no test on crystals of molecules or on bands as narrow as its electrons' and holes', whose masses depend strongly on the functional, and whose real carriers often hop as small polarons."}}, "run_times": {"this_property": ["r²SCAN+rVV10 single point with band energies, 5 runs (38 atoms, 30 k-points): from 6 s (bands at 1 k-point) to 37 s (bands at 320 k-points) on 16 vCPUs (Intel Xeon), summing to 2.1 min.", "BoltzTraP2, band interpolation and Boltzmann transport (38 atoms, 7 bands, 331 irreducible k-points): 3 s on 4 vCPUs (AMD EPYC).", "Together these used 34 vCPU-minutes."]}}